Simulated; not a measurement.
{"material": "amorphous Si₀.₉Tm₀.₁O₁.₉₅ on 4H-SiC", "family": "amorphous insulators on GaN and silicon carbide", "design": {"channel": "4H-SiC", "host": "Si", "guest": "Tm", "share": 0.1, "nitrogen": 0}, "what": "one cell of amorphous Si₀.₉Tm₀.₁O₁.₉₅", "formula": "Tm4O76Si35", "method": "Quenched from the melt with the learned potential PET-MAD, which also gave the vibrations, and relaxed with its cell in r²SCAN (our DFT code). The gap with vibrations is from one snapshot, so its difference from the gap at rest is noisy. A gap is at Γ. It passes over one filled level for every 20 anions, and up to as many empty ones that are spread over fewer than ten atoms. The optical permittivity is from r²SCAN in VASP.", "check_against_measurements": {"summary": "Barriers for holes were compared with 18 photoemission values from three groups, mostly of simple oxides on GaN. A change of insulator within one group's values was 0.63 eV off, against 1.03 eV for predicting no change, but among the metal oxides alone it was hardly better than predicting no change. Barriers for electrons failed the same check (1.6 eV off, no better than no change), and oxynitrides, the interface's own dipole and the other properties are unchecked.", "properties": {"barrier for holes": {"bar": "missed, with an error in a change of 0.63 eV, where 0.5 was allowed and predicting no change gives 1.03", "least_change_taken_as_resolved": "0.65 eV"}}, "failed": {"barrier for electrons": "an error in a change of 1.63 eV, against a bar of 0.50 and 1.60 for predicting no change"}}, "known_limit": "Against 12 measured cases on GaN and SiC, ten of this method's conduction edges were within about 0.8 eV, as often high as low. MgO's was about 3 eV too low, and that of an oxide of Al and Ti 1.5 eV too high. So a change in the barrier for electrons between insulators was no better than predicting none. Where our DFT code holds a lanthanide's 4f shell in the core, it uses pslibrary's PAW files with an added f projector. That projector was set by agreement with VASP, so a repeat in VASP isn't wholly independent.", "caveats": ["The learned potential treated Tm as Lu. DFT has Tm with its 4f shell in the core, so the edges leave out any 4f levels.", "By our own rule, a cell is partly crystallised if its cations' strongest Bragg peak is over half a perfect crystal's. Glassy ones have 0.15 to 0.4 of it, and some lie between.", "The hybrid's gaps of these glasses can miss those of real films by about 2 eV either way. Silica's is 9.9 eV against a measured 8.9 (Afanas'ev and Stesmans, 2000), and MgO's barriers on GaN are 2.3 eV for holes and 0.1 for electrons, against a measured 1.2 and 2.8 (Supardan and colleagues, 2019)."], "quench_ps": 13.8, "partly_crystallised": false, "density_g_cm3": 2.837, "optical_permittivity_zz": 2.254, "gap_ev": {"r2scan": 5.529, "hse06": 6.636, "dielectric_dependent_pbe0": 9.356, "dielectric_dependent_pbe0_with_vibrations": 9.064}, "cations": {"Si": {"anions_around": 4.0, "median_bond_angstrom": 1.619}, "Tm": {"anions_around": 6.0, "median_bond_angstrom": 2.248}}, "largest_force_left_ev_angstrom": 0.035, "structure_from_learned_potential": {"lattice_angstrom": [[11.926, 0.0, 0.0], [0.0, 11.926, 0.0], [0.0, 0.0, 11.926]], "sites_fractional": [["O", 0.4585, 0.9453, 0.6866], ["O", 0.0954, 0.5926, 0.9183], ["O", 0.2737, 0.35, 0.5874], ["O", 0.7937, 0.7062, 0.6897], ["Si", 0.1473, 0.8136, 0.7139], ["Si", 0.7862, 0.835, 0.729], ["Si", 0.3845, 0.3707, 0.6642], ["Si", 0.467, 0.6023, 0.5922], ["O", 0.2015, 0.5376, 0.4907], ["O", 0.7218, 0.5254, 0.7799], ["O", 0.1519, 0.2149, 0.0947], ["Si", 0.6965, 0.9312, 0.3607], ["O", 0.4214, 0.9411, 0.0012], ["O", 0.7783, 0.6546, 0.3971], ["Si", 0.6171, 0.2448, 0.6737], ["Si", 0.7516, 0.7903, 0.9753], ["Si", 0.2422, 0.4077, 0.845], ["O", 0.9729, 0.998, 0.496], ["O", 0.1323, 0.8542, 0.586], ["Si", 0.0918, 0.2287, 0.9713], ["O", 0.976, 0.6212, 0.0967], ["Si", 0.5143, 0.1858, 0.0976], ["O", 0.7743, 0.8996, 0.4692], ["Si", 0.4122, 0.5777, 0.9623], ["O", 0.5913, 0.0012, 0.3993], ["O", 0.3024, 0.3724, 0.1517], ["Si", 0.8546, 0.1066, 0.283], ["O", 0.7013, 0.4271, 0.9675], ["O", 0.4104, 0.5545, 0.0976], ["O", 0.3373, 0.3307, 0.7852], ["O", 0.5179, 0.2142, 0.2251], ["O", 0.5333, 0.5501, 0.9059], ["O", 0.3856, 0.9865, 0.2204], ["Si", 0.7524, 0.2751, 0.4549], ["O", 0.1109, 0.6835, 0.7147], ["O", 0.7208, 0.6595, 0.9529], ["O", 0.1343, 0.7716, 0.0338], ["O", 0.669, 0.8933, 0.6961], ["O", 0.6611, 0.8145, 0.2965], ["Si", 0.3421, 0.0087, 0.0987], ["Si", 0.2691, 0.2427, 0.1497], ["Si", 0.5793, 0.9899, 0.7261], ["O", 0.1962, 0.3377, 0.3961], ["Tm", 0.2719, 0.8331, 0.9325], ["O", 0.4033, 0.506, 0.6656], ["O", 0.4017, 0.6213, 0.4737], ["O", 0.9867, 0.0673, 0.2926], ["O", 0.5916, 0.5626, 0.5733], ["Si", 0.2831, 0.6105, 0.4114], ["O", 0.1016, 0.1142, 0.9045], ["Si", 0.3007, 0.51, 0.164], ["Si", 0.6636, 0.3, 0.9343], ["O", 0.7775, 0.9959, 0.271], ["O", 0.8049, 0.8451, 0.8627], ["O", 0.6431, 0.3286, 0.4015], ["O", 0.6441, 0.2872, 0.8002], ["O", 0.5942, 0.5929, 0.3119], ["O", 0.6014, 0.1098, 0.6713], ["Si", 0.1005, 0.6409, 0.0439], ["Si", 0.0615, 0.0357, 0.4017], ["O", 0.3524, 0.1664, 0.4612], ["Tm", 0.0489, 0.9651, 0.9745], ["O", 0.1605, 0.4732, 0.7548], ["Si", 0.8244, 0.5762, 0.7092], ["O", 0.3797, 0.7044, 0.9377], ["O", 0.7536, 0.2097, 0.9757], ["O", 0.948, 0.7726, 0.4895], ["O", 0.5005, 0.3056, 0.6336], ["Si", 0.8957, 0.8934, 0.5275], ["O", 0.8858, 0.898, 0.6629], ["O", 0.9626, 0.2612, 0.0], ["O", 0.1065, 0.8763, 0.8258], ["Si", 0.5588, 0.9638, 0.9862], ["Si", 0.3886, 0.8393, 0.6441], ["O", 0.8475, 0.3781, 0.4371], ["O", 0.578, 0.0061, 0.8606], ["Si", 0.9337, 0.4613, 0.5014], ["O", 0.1864, 0.5626, 0.1136], ["O", 0.3145, 0.4952, 0.9167], ["O", 0.8423, 0.1891, 0.1768], ["O", 0.6388, 0.8579, 0.0124], ["Si", 0.6681, 0.543, 0.904], ["Si", 0.9132, 0.6835, 0.3954], ["Tm", 0.6692, 0.499, 0.4377], ["Si", 0.8856, 0.7023, 0.1536], ["Si", 0.0762, 0.5749, 0.7877], ["Si", 0.1779, 0.4075, 0.511], ["O", 0.1547, 0.9362, 0.3851], ["O", 0.972, 0.563, 0.4181], ["O", 0.3351, 0.8698, 0.5224], ["O", 0.1299, 0.1427, 0.4445], ["Si", 0.2412, 0.2084, 0.4021], ["O", 0.2856, 0.8254, 0.7368], ["O", 0.9437, 0.554, 0.7693], ["Si", 0.2093, 0.8473, 0.4717], ["O", 0.271, 0.1822, 0.2693], ["O", 0.3668, 0.1569, 0.0767], ["O", 0.4593, 0.7253, 0.6523], ["O", 0.9029, 0.0453, 0.0204], ["O", 0.8402, 0.5152, 0.588], ["Si", 0.688, 0.6829, 0.2903], ["O", 0.8546, 0.8022, 0.065], ["O", 0.7642, 0.6483, 0.1815], ["O", 0.5761, 0.0667, 0.0717], ["O", 0.2222, 0.9732, 0.0505], ["Tm", 0.4596, 0.0953, 0.3419], ["O", 0.939, 0.7401, 0.2741], ["O", 0.7245, 0.2656, 0.5906], ["Si", 0.8667, 0.1725, 0.0421], ["O", 0.0451, 0.4015, 0.5498], ["O", 0.2182, 0.7304, 0.4035], ["O", 0.3035, 0.5502, 0.2928], ["O", 0.8122, 0.168, 0.3984], ["O", 0.1583, 0.3338, 0.9183], ["O", 0.546, 0.2745, 0.0015]]}, "structure_after_r2scan": {"lattice_angstrom": [[11.587, -0.005, -0.034], [-0.005, 11.806, -0.185], [-0.034, -0.185, 12.303]], "sites_fractional": [["O", 0.4586, 0.9317, 0.713], ["O", 0.096, 0.5907, 0.9244], ["O", 0.2681, 0.351, 0.5861], ["O", 0.8102, 0.7092, 0.7011], ["Si", 0.1478, 0.7972, 0.7165], ["Si", 0.8027, 0.8394, 0.7383], ["Si", 0.383, 0.3665, 0.662], ["Si", 0.4785, 0.5901, 0.5876], ["O", 0.1972, 0.5391, 0.4915], ["O", 0.7055, 0.5361, 0.7723], ["O", 0.1447, 0.2093, 0.0947], ["Si", 0.6937, 0.9368, 0.3627], ["O", 0.43, 0.9482, 0.0028], ["O", 0.7644, 0.6442, 0.3848], ["Si", 0.6198, 0.2364, 0.6722], ["Si", 0.7658, 0.8008, 0.9728], ["Si", 0.242, 0.3967, 0.8477], ["O", 0.9756, 0.9974, 0.4953], ["O", 0.1332, 0.8368, 0.5921], ["Si", 0.0893, 0.2168, 0.9724], ["O", 0.97, 0.6216, 0.097], ["Si", 0.5115, 0.2083, 0.0814], ["O", 0.7657, 0.9086, 0.4738], ["Si", 0.4073, 0.5758, 0.971], ["O", 0.5954, 0.0234, 0.3928], ["O", 0.2882, 0.3789, 0.1477], ["Si", 0.8635, 0.1007, 0.282], ["O", 0.7068, 0.4349, 0.9536], ["O", 0.413, 0.5526, 0.1013], ["O", 0.3376, 0.3259, 0.7783], ["O", 0.5186, 0.2605, 0.1991], ["O", 0.5315, 0.5617, 0.9126], ["O", 0.4074, 0.0131, 0.2162], ["Si", 0.7473, 0.2626, 0.4552], ["O", 0.0958, 0.6707, 0.7212], ["O", 0.7306, 0.6698, 0.9451], ["O", 0.121, 0.7802, 0.0292], ["O", 0.6758, 0.8907, 0.7223], ["O", 0.6479, 0.8172, 0.3065], ["Si", 0.3498, 0.0158, 0.1013], ["Si", 0.2639, 0.2466, 0.1466], ["Si", 0.5817, 0.9894, 0.7407], ["O", 0.1941, 0.3434, 0.3926], ["Tm", 0.2715, 0.8409, 0.9331], ["O", 0.412, 0.5016, 0.6646], ["O", 0.4076, 0.6053, 0.4741], ["O", 0.9973, 0.0568, 0.2946], ["O", 0.6008, 0.5411, 0.5531], ["Si", 0.2847, 0.6046, 0.4131], ["O", 0.0939, 0.0969, 0.9113], ["Si", 0.2986, 0.5159, 0.1665], ["Si", 0.6646, 0.3058, 0.9242], ["O", 0.7832, 0.9885, 0.2737], ["O", 0.8366, 0.8515, 0.8685], ["O", 0.6271, 0.2923, 0.3973], ["O", 0.6577, 0.2824, 0.7932], ["O", 0.5764, 0.5924, 0.2925], ["O", 0.601, 0.1002, 0.6723], ["Si", 0.0965, 0.6472, 0.0446], ["Si", 0.069, 0.0321, 0.4058], ["O", 0.3663, 0.1902, 0.4465], ["Tm", 0.0301, 0.9481, 0.9737], ["O", 0.1549, 0.4628, 0.7652], ["Si", 0.823, 0.5748, 0.7146], ["O", 0.3628, 0.7007, 0.9528], ["O", 0.7462, 0.219, 0.9856], ["O", 0.9351, 0.7705, 0.4869], ["O", 0.5009, 0.2971, 0.6338], ["Si", 0.8916, 0.8963, 0.5279], ["O", 0.8892, 0.9051, 0.6602], ["O", 0.9588, 0.2573, 0.0005], ["O", 0.1115, 0.8701, 0.8233], ["Si", 0.5677, 0.9815, 0.9873], ["Si", 0.3965, 0.8245, 0.6545], ["O", 0.8222, 0.3842, 0.439], ["O", 0.5827, 0.0283, 0.8673], ["Si", 0.9229, 0.4625, 0.5002], ["O", 0.1877, 0.581, 0.1188], ["O", 0.3161, 0.4832, 0.9228], ["O", 0.8481, 0.1835, 0.1803], ["O", 0.6523, 0.8748, 0.0037], ["Si", 0.6683, 0.5526, 0.899], ["Si", 0.9021, 0.6795, 0.3924], ["Tm", 0.6427, 0.4791, 0.4028], ["Si", 0.8809, 0.7066, 0.1556], ["Si", 0.0689, 0.5656, 0.799], ["Si", 0.1729, 0.4074, 0.5083], ["O", 0.1651, 0.9319, 0.4014], ["O", 0.9625, 0.5588, 0.4159], ["O", 0.3435, 0.862, 0.539], ["O", 0.1387, 0.1443, 0.4409], ["Si", 0.2456, 0.2153, 0.3925], ["O", 0.2903, 0.7953, 0.7382], ["O", 0.9325, 0.5394, 0.7884], ["Si", 0.2161, 0.841, 0.484], ["O", 0.2711, 0.1906, 0.2628], ["O", 0.3646, 0.1664, 0.0707], ["O", 0.4799, 0.7157, 0.647], ["O", 0.8859, 0.0421, 0.0193], ["O", 0.848, 0.5194, 0.5965], ["Si", 0.6736, 0.6851, 0.2847], ["O", 0.8632, 0.8099, 0.0698], ["O", 0.7509, 0.662, 0.1749], ["O", 0.5814, 0.0876, 0.0717], ["O", 0.2268, 0.9728, 0.0589], ["Tm", 0.4882, 0.1436, 0.3289], ["O", 0.9331, 0.7363, 0.2769], ["O", 0.7251, 0.2525, 0.5855], ["Si", 0.8605, 0.1724, 0.0463], ["O", 0.0361, 0.3962, 0.541], ["O", 0.2268, 0.7284, 0.4075], ["O", 0.3037, 0.5469, 0.2948], ["O", 0.8266, 0.1681, 0.3956], ["O", 0.163, 0.3152, 0.9166], ["O", 0.5366, 0.2844, 0.9773]]}, "run_times": ["r²SCAN and HSE06 on the channel's crystal in our DFT code (8 atoms): 8 s on 16 vCPUs (Intel Xeon).", "melt, quench and vibrations of the glass with PET-MAD, 6 runs (115 atoms): 1,721 to 2,718 s each on 4 vCPUs (AMD EPYC).", "r²SCAN relaxation of the glass in our DFT code, 6 runs (115 atoms): 211 to 540 s each on 16 vCPUs (Intel Xeon).", "levels of the glass in our DFT code, once with HSE06 and twice with dielectric-dependent PBE0, 6 runs (115 atoms): 293 to 575 s each on 16 vCPUs (Intel Xeon).", "melt and quench of the insulator on the channel with PET-MAD, 10 runs (286 atoms): 1,356 to 2,663 s each on 16 vCPUs (AMD EPYC).", "r²SCAN relaxation of the stack in our DFT code, 10 runs (382 atoms): 235 to 576 s each on 16 vCPUs (Intel Xeon)."]}